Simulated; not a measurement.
{"title": "Si₂H₆(g) + H* → Si₂H₅* + H₂(g), at a surface Ge atom next to Si on H-covered Si(001)-2×1", "sort": "exchange with a surface group", "process": "epitaxy on Si from the vapour, or its doping, pretreatment or contamination", "equation": "Si₂H₆(g) + H* → Si₂H₅* + H₂(g)", "surface": "H-covered Si(001)-2×1: rows of dimers, eight to a cell. Each dangling bond bears H. The site is the two atoms of one dimer (Ge and Si), which each bear H. The step takes place at the first of those two atoms. In the equation, * marks a group on the surface.", "molecules": ["disilane"], "series": [{"series": "exchange with a surface group, as the reaction changes (crystal: Si; face: (001)-2×1; cover of the other sites: H; at a surface Ge atom next to Si)", "what_changes": "the reaction", "here": "Si₂H₆(g) + H* → Si₂H₅* + H₂(g)"}, {"series": "exchange with a surface group, as the site's atoms change (reaction: Si₂H₆(g) + H* → Si₂H₅* + H₂(g); crystal: Si; face: (001)-2×1; cover of the other sites: H)", "what_changes": "the site's atoms", "here": "at a surface Ge atom next to Si"}], "method": {"slab": "The slab has 7 atomic layers, and was built at the bulk's r²SCAN+rVV10 lattice constants. Its lowest two layers are held, as is the underside's ending of H. The top's reconstruction and cover were chosen, and weren't tested against others. For this record DFT relaxed all but the 64 held atoms of the slab's 160 (GeSi₁₁₁H₄₈), in a periodic cell of 15.37 by 15.37 Å at 90° (2.36 nm²) that is 32.5 Å high.", "dft": "Plane-wave PAW DFT in our DFT code, with a cutoff of 510 eV (around which the plane waves fade out), the single k-point (0.25, 0.25), Gaussian smearing of 0.02 eV and a dipole correction. Each gas is one molecule in a box, at the same cutoff. Structures were converged on r²SCAN+rVV10's own forces, to 0.03 eV/Å unless a doubt says otherwise, by our optimiser, in which a learned potential only chooses the next point. Each energy is then a single point with a search for lower electronic states, magnetic ones included. The values in HSE06-D3(BJ), rev-vdW-DF2, RPBE and ωB97M-V are such single points on r²SCAN+rVV10's structures, and not those methods' own minima or saddles. RPBE has no dispersion term, so can put a state that dispersion binds, as it does a large adsorbed molecule, far too high.", "search": "Paths were searched with the potential PET-MAD (PET-MAD-S 1.6, learned from r²SCAN without spin), with D3(BJ) added. From 2 choices of reacting atoms it relaxed 112 poses with the bonds half made, tried to climb from 19 of them to saddles, and drove the bonds from 10 other starts, and found 13 paths, repeats included. The choices were of these sorts: the two bonds swap partners; the molecule's Si atom gives one of its own H atoms to the leaving group, and takes the surface's. 4 of the lowest paths were then tried in DFT. The record gives one that runs downhill from the gas if there is one, and otherwise the lowest, preferring those without side reactions. Each saddle has a negative curvature in DFT, and was followed down on both sides. A lower path, or another reaction altogether, may exist. Any barrier between the gas and the path's start wasn't searched for in DFT.", "clusters": "A value “on a cluster” is the slab's in ωB97M-V, plus the named method's less ωB97M-V's on H16GeSi5, which is cut from each structure around the reacting atoms, with H on its 8 cut bonds. A gas is its own cluster. Those runs are our DFT code's, all-electron and scalar-relativistic, with the functionals in x2c-TZVPPall with added diffuse functions, and with no counterpoise correction. CCSD(T) is on restricted Hartree–Fock orbitals, with a frozen core and frozen natural orbitals, in x2c-TZVPPall, and MP2 adds the step to x2c-QZVPPall with diffuse functions, without extrapolating. Whatever the cluster leaves out, such as most of a molecule's binding by dispersion, stays the hybrid's. As a test of the cut, the change from r²SCAN+rVV10 to ωB97M-V in the barrier differs by 0.05 eV between cluster and slab, or 2% of that value.", "zero_point_terms": "They are harmonic, from the vibrations of 14 atoms at and around the reacting bonds, with all the others held. Each is for r²SCAN+rVV10's own states, and needn't suit a method whose value is between others.", "warnings": "The optimiser's points go through the program's interface for dynamics, which can warn of a trajectory's energy whenever the search jumps to an unrelated structure. A real change of electronic state at a given structure shows against its single point, and is then listed as a doubt."}, "known_errors": ["This sort of step hasn't been checked against measurements. Where 17 of our saddles' energies from the gas were set against experiments, mostly for small molecules on silicon and metals, r²SCAN+rVV10 was off by 0.38 eV on average (70% of their mean size), and too low in 16. On the same structures the error was 0.30 eV (55%) in rev-vdW-DF2, 0.28 eV (51%) in RPBE.", "In 94 random steps of this kind, a second search with two to four times the tries found a path more than 0.1 eV lower, or one with no barrier, in 6, where barriers averaged 1.0 eV. Six slower ones hadn't ended, and neither search can find a mechanism that wasn't among its routes.", "On our structures, mostly of non-metals, VASP's single points repeated 133 of r²SCAN+rVV10's barriers to 0.008 eV on average (1% of their mean size), and 159 reaction energies to 0.012 eV (1%). A finer k-mesh moved such values by under 0.01 eV on average (under 1%), and by 0.17 eV at most.", "Energies are electronic ones, extrapolated to no smearing, with no zero-point, thermal or entropy terms and no spin–orbit coupling. They hold for this slab and coverage, and the slab's size wasn't varied for this case."], "reacting_bonds": {"site_and_mechanism": "the molecule's Si atom gives one of its own H atoms to the leaving group, and takes the surface's", "bonds_to_form": ["Si162–Ge11", "Si162–H159", "H164–H163"], "bonds_to_break": ["Si162–H163", "Si162–H164", "Ge11–H159"]}, "outcome": "One saddle was found on the path.", "values": [{"quantity": "barrier", "definition": "The energy of the saddle less that of the adsorbed complex. The path itself starts 0.06 eV above the latter, and no barrier between those two was calculated.", "eV": {"r²SCAN+rVV10": 2.18, "CCSD(T) on a cluster": 2.42, "HSE06-D3(BJ)": 2.26, "rev-vdW-DF2": 2.09, "RPBE": 1.9, "ωB97M-V": 2.34}, "agreement": "The slab's 4 methods with dispersion span 0.25 eV, or 11% of r²SCAN+rVV10's value.", "zero_point_term_to_add_eV": {"r²SCAN+rVV10": -0.12}}, {"quantity": "saddle's energy from the gas", "definition": "The energy of the saddle less that of the reactants apart. It's negative where the saddle lies below the gas's level.", "eV": {"r²SCAN+rVV10": 1.84, "CCSD(T) on a cluster": 1.93, "HSE06-D3(BJ)": 1.72, "rev-vdW-DF2": 1.74, "RPBE": 2.29, "ωB97M-V": 1.85}, "agreement": "The slab's 4 methods with dispersion agree on the sign, and span 0.13 eV, or 7% of r²SCAN+rVV10's value. RPBE, without dispersion, has the same sign as r²SCAN+rVV10.", "zero_point_term_to_add_eV": {"r²SCAN+rVV10": -0.08}}, {"quantity": "reverse barrier", "definition": "The energy of the saddle less that of the path's end.", "eV": {"r²SCAN+rVV10": 2.32, "CCSD(T) on a cluster": 2.49, "HSE06-D3(BJ)": 2.41, "rev-vdW-DF2": 2.27, "RPBE": 2.18, "ωB97M-V": 2.37}, "agreement": "The slab's 4 methods with dispersion span 0.14 eV, or 6% of r²SCAN+rVV10's value.", "zero_point_term_to_add_eV": {"r²SCAN+rVV10": -0.03}}, {"quantity": "largest rise", "definition": "Each method's own largest rise from one state to a later one, between the reactants and the products, among the states that it calculated. In r²SCAN+rVV10 it's from the adsorbed complex to the saddle.", "eV": {"r²SCAN+rVV10": 2.18, "CCSD(T) on a cluster": 2.42, "HSE06-D3(BJ)": 2.26, "rev-vdW-DF2": 2.09, "RPBE": 2.29, "ωB97M-V": 2.34}, "agreement": "The slab's 4 methods with dispersion span 0.25 eV, or 11% of r²SCAN+rVV10's value.", "zero_point_term_to_add_eV": {"r²SCAN+rVV10": -0.12}}, {"quantity": "adsorption energy", "definition": "The energy of the adsorbed complex less that of the reactants apart. It's negative where the gas binds, before it reacts. Only places near the reacting sites were searched.", "eV": {"r²SCAN+rVV10": -0.34, "CCSD(T) on a cluster": -0.49, "HSE06-D3(BJ)": -0.53, "rev-vdW-DF2": -0.35, "RPBE": 0.39, "ωB97M-V": -0.49}, "agreement": "The slab's 4 methods with dispersion agree on the sign, and span 0.19 eV, or 56% of r²SCAN+rVV10's value. RPBE, without dispersion, has the opposite sign to r²SCAN+rVV10.", "zero_point_term_to_add_eV": {"r²SCAN+rVV10": 0.04}}, {"quantity": "reaction energy", "definition": "The energy of the products apart less that of the reactants apart. It's negative where the step releases energy. The surface after was relaxed from this path's end, and may not be in its lowest form.", "eV": {"r²SCAN+rVV10": -0.44, "CCSD(T) on a cluster": -0.49, "HSE06-D3(BJ)": -0.61, "rev-vdW-DF2": -0.49, "RPBE": 0.05, "ωB97M-V": -0.44}, "agreement": "The slab's 4 methods with dispersion agree on the sign, and span 0.17 eV, or 39% of r²SCAN+rVV10's value. RPBE, without dispersion, has the opposite sign to r²SCAN+rVV10.", "zero_point_term_to_add_eV": {"r²SCAN+rVV10": -0.1}}, {"quantity": "reaction energy before anything leaves", "definition": "The energy of the path's end less that of the reactants apart.", "eV": {"r²SCAN+rVV10": -0.48, "CCSD(T) on a cluster": -0.56, "HSE06-D3(BJ)": -0.69, "rev-vdW-DF2": -0.54, "RPBE": 0.11, "ωB97M-V": -0.52}, "agreement": "The slab's 4 methods with dispersion agree on the sign, and span 0.21 eV, or 44% of r²SCAN+rVV10's value. RPBE, without dispersion, has the opposite sign to r²SCAN+rVV10.", "zero_point_term_to_add_eV": {"r²SCAN+rVV10": -0.05}}, {"quantity": "desorption energy of what leaves", "definition": "The energy of the products apart less that of the path's end. It includes the surface's relaxation afterwards, and no barrier to it was searched for.", "eV": {"r²SCAN+rVV10": 0.05, "CCSD(T) on a cluster": 0.07, "HSE06-D3(BJ)": 0.07, "rev-vdW-DF2": 0.05, "RPBE": -0.07, "ωB97M-V": 0.08}, "agreement": "The slab's 4 methods with dispersion agree on the sign, and span 0.03 eV. RPBE, without dispersion, has the opposite sign to r²SCAN+rVV10.", "zero_point_term_to_add_eV": {"r²SCAN+rVV10": -0.05}}], "rate_constants": {"about": "log₁₀ of rates in s⁻¹ over one saddle at one site, by harmonic transition-state theory. Each takes its method's energies, and r²SCAN+rVV10's quantum vibrations of the atoms that the zero-point terms cover, with those under 50 cm⁻¹ raised to that. The spread is that of the methods with dispersion. It isn't the whole error, since tunnelling, other paths, anharmonic motion and the other atoms' entropy are left out. None is given where a barrier is too low for the theory, or from a molecule that the method binds by under 3kT. They haven't been checked against measurements, and aren't rates of growth or etching.", "tables": [{"of": "From the gas over the saddle. It's for a free site and an ideal gas at 1 Torr, and holds while adsorbed molecules mostly desorb again. None is given where they would mostly fill the site.", "rates": [{"celsius": 400, "log10_per_second": {"r²SCAN+rVV10": -10.3, "CCSD(T) on a cluster": -11.0, "HSE06-D3(BJ)": -9.4, "rev-vdW-DF2": -9.5, "RPBE": -13.7, "ωB97M-V": -10.3}, "spread_in_decades": 1.6}, {"celsius": 600, "log10_per_second": {"r²SCAN+rVV10": -7.0, "CCSD(T) on a cluster": -7.5, "HSE06-D3(BJ)": -6.4, "rev-vdW-DF2": -6.4, "RPBE": -9.6, "ωB97M-V": -7.1}, "spread_in_decades": 1.1}, {"celsius": 800, "log10_per_second": {"r²SCAN+rVV10": -4.9, "CCSD(T) on a cluster": -5.3, "HSE06-D3(BJ)": -4.4, "rev-vdW-DF2": -4.4, "RPBE": -7.0, "ωB97M-V": -4.9}, "spread_in_decades": 0.9}, {"celsius": 1000, "log10_per_second": {"r²SCAN+rVV10": -3.5, "CCSD(T) on a cluster": -3.8, "HSE06-D3(BJ)": -3.0, "rev-vdW-DF2": -3.0, "RPBE": -5.2, "ωB97M-V": -3.5}, "spread_in_decades": 0.8}]}, {"of": "From the adsorbed complex over the saddle. The molecule can desorb instead, so this doesn't rank gases by how readily they react.", "rates": [{"celsius": 400, "log10_per_second": {"r²SCAN+rVV10": -1.9, "CCSD(T) on a cluster": -3.6, "HSE06-D3(BJ)": -2.4, "rev-vdW-DF2": -1.1, "RPBE": null, "ωB97M-V": -3.0}, "spread_in_decades": 2.5}, {"celsius": 600, "log10_per_second": {"r²SCAN+rVV10": 1.8, "CCSD(T) on a cluster": 0.4, "HSE06-D3(BJ)": 1.4, "rev-vdW-DF2": 2.3, "RPBE": null, "ωB97M-V": 0.9}, "spread_in_decades": 1.9}, {"celsius": 800, "log10_per_second": {"r²SCAN+rVV10": 4.1, "CCSD(T) on a cluster": 3.0, "HSE06-D3(BJ)": 3.7, "rev-vdW-DF2": 4.5, "RPBE": null, "ωB97M-V": 3.3}, "spread_in_decades": 1.5}, {"celsius": 1000, "log10_per_second": {"r²SCAN+rVV10": null, "CCSD(T) on a cluster": 4.7, "HSE06-D3(BJ)": 5.4, "rev-vdW-DF2": null, "RPBE": null, "ωB97M-V": 5.0}}]}]}, "states": {"about": "All of these are r²SCAN+rVV10's, unless a key names another method. An atom's number is its place in the cell, and a bonded neighbour is any atom within about 1.3 times the sum of the covalent radii, which at a saddle can be a mere contact. Energies count from the surface before the step, with any arriving gas far away. An imaginary wavenumber is from DFT's curvature along a direction that the optimiser's model gave, so its size is a lower limit. Stiff vibrations are the harmonic ones above 1300 cm⁻¹, of the atoms around the reacting bonds alone. Bader's charges are left out where their basins were doubtful, and on a slab with covalent bonds between like atoms, where their signs can mislead. Löwdin's are on another scale, and are too positive by the electrons that their orbitals miss, as their mean shows. A slab's gap and edges are those of the whole thin slab at its k-points, surface states and underside included, so they aren't the material's own. Those points omit Γ, so they can overstate even the slab's gap, and serve only to compare states. Where a molecule has no bound empty level, its LUMO is a state of its box. The dipole is the whole cell's, and is positive where its positive end is on top.", "in_order": [{"state": "the surface before the step", "is": "a minimum", "lengths_Å": {"Ge11–H159": 1.54}, "stiff_vibrations_per_cm": [2064, 2160], "bonded_neighbours_Å": {"Ge11": "H159 1.54, Si23 2.39, Si27 2.39, Si12 2.45", "H159": "Ge11 1.54"}, "loewdin_charges_e": {"Ge11": 0.03, "H159": -0.01, "mean of all atoms": 0.04}, "gap_eV": {"r²SCAN+rVV10": 1.98, "HSE06-D3(BJ)": 2.44}, "band_edges_from_the_vacuum_eV": {"r²SCAN+rVV10": {"highest_filled": -5.37, "lowest_empty": -3.39}, "HSE06-D3(BJ)": {"highest_filled": -5.62, "lowest_empty": -3.18}}, "dipole_e_Å": 0.21}, {"state": "the arriving gas", "is": "a molecule of Si₂H₆", "lengths_Å": {"H164–H163": 2.41, "Si162–H163": 1.48, "Si162–H164": 1.48}, "stiff_vibrations_per_cm": [2209, 2214, 2215, 2216, 2224, 2225], "bonded_neighbours_Å": {"Si162": "H165 1.48, H164 1.48, H163 1.48, Si161 2.34", "H163": "Si162 1.48", "H164": "Si162 1.48"}, "loewdin_charges_e": {"Si162": 0.4, "H163": -0.07, "H164": -0.07, "mean of all atoms": 0.05}, "homo_lumo_gap_eV": {"r²SCAN+rVV10": 7.19, "HSE06-D3(BJ)": 7.45}}, {"state": "the adsorbed complex", "is": "a minimum off the path, the lowest that was found with the gas whole, which may lie at another site", "energy_eV": -0.34, "lengths_Å": {"H164–H163": 2.41, "Si162–H163": 1.49, "Si162–H164": 1.49, "Si162–H157": 2.81, "Si161–H156": 2.81}, "stiff_vibrations_per_cm": [2068, 2160, 2184, 2193, 2202, 2207, 2210, 2215], "bonded_neighbours_Å": {"H156": "Si14 1.49", "H157": "Si15 1.49", "Si161": "H166 1.49, H167 1.49, H168 1.49, Si162 2.35", "Si162": "H165 1.49, H163 1.49, H164 1.49, Si161 2.35", "H163": "Si162 1.49", "H164": "Si162 1.49"}, "loewdin_charges_e": {"H156": -0.07, "H157": -0.07, "Si161": 0.37, "Si162": 0.37, "H163": -0.06, "H164": -0.1, "mean of all atoms": 0.04}, "gap_eV": {"r²SCAN+rVV10": 1.98, "HSE06-D3(BJ)": 2.43}, "dipole_e_Å": 0.19}, {"state": "the path's start", "is": "a minimum", "energy_eV": -0.28, "lengths_Å": {"Si162–Ge11": 4.17, "Si162–H159": 2.92, "H164–H163": 2.41, "Si162–H163": 1.49, "Si162–H164": 1.49, "Ge11–H159": 1.54}}, {"state": "the saddle", "is": "a saddle", "energy_eV": 1.84, "lengths_Å": {"Si162–Ge11": 3.82, "Si162–H159": 2.7, "H164–H163": 1.1, "Si162–H163": 1.55, "Si162–H164": 1.64, "Ge11–H159": 1.54}, "angles_deg": {"H163–Si162–Ge11": 162, "H164–Si162–Ge11": 155, "H159–Ge11–Si162": 35, "H163–Si162–H159": 178, "H164–Si162–H159": 139, "Ge11–H159–Si162": 126, "Si162–H163–H164": 74, "Si162–H164–H163": 65}, "imaginary_wavenumber_per_cm": 879, "stiff_vibrations_per_cm": [1728, 2026, 2041, 2158, 2160, 2167, 2206, 2214], "bonded_neighbours_Å": {"Ge11": "H159 1.54, Si23 2.39, Si27 2.40, Si12 2.44", "H159": "Ge11 1.54", "Si162": "H165 1.50, H163 1.55, H164 1.64, Si161 2.34", "H163": "Si162 1.55", "H164": "Si162 1.64"}, "loewdin_charges_e": {"Ge11": 0.03, "H159": -0.04, "Si162": 0.03, "H163": 0.07, "H164": 0.12, "mean of all atoms": 0.04}, "gap_eV": {"r²SCAN+rVV10": 1.98, "HSE06-D3(BJ)": 2.43}, "dipole_e_Å": 0.28}, {"state": "the path's end", "is": "a minimum", "energy_eV": -0.48, "lengths_Å": {"Si162–Ge11": 2.39, "Si162–H159": 1.49, "H164–H163": 0.74, "Si162–H163": 3.68, "Si162–H164": 3.33, "Ge11–H159": 3.14}, "stiff_vibrations_per_cm": [2162, 2175, 2194, 2203, 2211, 2223, 4394], "bonded_neighbours_Å": {"Ge11": "Si162 2.39, Si23 2.40, Si27 2.40, Si12 2.45", "H159": "Si162 1.49", "Si162": "H165 1.49, H159 1.49, Si161 2.34, Ge11 2.39", "H163": "H164 0.74", "H164": "H163 0.74"}, "loewdin_charges_e": {"Ge11": -0.1, "H159": -0.06, "Si162": 0.28, "H163": 0.03, "H164": 0.04, "mean of all atoms": 0.04}, "gap_eV": {"r²SCAN+rVV10": 1.98, "HSE06-D3(BJ)": 2.43}, "dipole_e_Å": 0.24}, {"state": "the surface after the step", "is": "a minimum", "lengths_Å": {"Si162–Ge11": 2.39, "Si162–H159": 1.49, "Ge11–H159": 3.14}, "stiff_vibrations_per_cm": [2157, 2176, 2194, 2202, 2210, 2220], "bonded_neighbours_Å": {"Ge11": "Si162 2.39, Si23 2.40, Si27 2.40, Si12 2.45", "H159": "Si162 1.49", "Si162": "H165 1.49, H159 1.49, Si161 2.34, Ge11 2.39"}, "loewdin_charges_e": {"Ge11": -0.1, "H159": -0.06, "Si162": 0.28, "mean of all atoms": 0.04}, "gap_eV": {"r²SCAN+rVV10": 1.98, "HSE06-D3(BJ)": 2.43}, "band_edges_from_the_vacuum_eV": {"r²SCAN+rVV10": {"highest_filled": -5.35, "lowest_empty": -3.37}, "HSE06-D3(BJ)": {"highest_filled": -5.6, "lowest_empty": -3.16}}, "dipole_e_Å": 0.24}, {"state": "the leaving gas", "is": "a molecule of H₂", "lengths_Å": {"H164–H163": 0.74}, "stiff_vibrations_per_cm": [4433], "bonded_neighbours_Å": {"H163": "H164 0.74", "H164": "H163 0.74"}, "loewdin_charges_e": {"H163": 0.04, "H164": 0.04, "mean of all atoms": 0.04}, "homo_lumo_gap_eV": {"r²SCAN+rVV10": 10.91, "HSE06-D3(BJ)": 11.49}}]}, "structures": {"about": "Positions in Å of the reacting groups and the atoms that hold them, with the vacuum along +z. The slab is periodic in its plane, so two bonded atoms may be printed a cell apart. The minima and saddles are r²SCAN+rVV10's.", "the path's start": "Ge11 8.40 7.68 15.01; Si12 10.85 7.69 15.00; Si23 7.79 5.74 13.75; Si27 7.79 9.63 13.78; H159 7.84 7.63 16.44; Si161 5.94 10.01 17.87; Si162 7.96 9.31 18.83; H163 9.12 9.67 17.97; H164 8.12 9.97 20.15; H165 7.97 7.84 19.04; H166 4.80 9.40 18.61; H167 5.82 11.48 17.97; H168 5.83 9.62 16.44", "the saddle": "Ge11 8.40 7.67 15.01; Si12 10.85 7.68 15.00; Si23 7.79 5.73 13.74; Si27 7.78 9.64 13.79; H159 7.84 7.58 16.44; Si161 6.10 9.87 17.91; Si162 8.31 9.32 18.45; H163 8.59 10.28 19.64; H164 7.58 9.87 19.81; H165 8.29 8.01 19.18; H166 5.05 9.08 18.61; H167 5.89 11.31 18.19; H168 5.90 9.66 16.45", "the path's end": "Ge11 8.38 7.67 15.05; Si12 10.84 7.68 15.00; Si23 7.80 5.75 13.74; Si27 7.79 9.62 13.78; H159 6.35 6.29 17.00; Si161 6.08 9.32 17.75; Si162 7.30 7.42 17.16; H163 10.07 9.77 17.77; H164 9.60 9.54 18.30; H165 8.28 7.04 18.22; H166 4.93 8.97 18.63; H167 6.93 10.32 18.45; H168 5.55 9.94 16.51"}, "run_times": ["relaxations with the learned potential PET-MAD and D3(BJ) (160 atoms): 20 s on 8 vCPUs (Intel Xeon).", "search for the step's paths with the learned potential PET-MAD and D3(BJ) (168 atoms): 6,785 s on 16 vCPUs (AMD EPYC).", "r²SCAN+rVV10 relaxation in our DFT code, with the learned potential PET-MAD choosing the steps, 5 runs (160 to 168 atoms): 60 to 114 s each on 16 vCPUs (AMD EPYC).", "r²SCAN+rVV10 single point in our DFT code, with a search for lower electronic states, 8 runs (160 to 168 atoms): 114 to 215 s each on 16 vCPUs (AMD EPYC).", "r²SCAN+rVV10 relaxation of a molecule in our DFT code, with the learned potential PET-MAD choosing the steps, 2 runs (2 to 8 atoms): 16 to 19 s each on 8 vCPUs (AMD EPYC).", "r²SCAN+rVV10 single point of a molecule in our DFT code, with a search for lower electronic states, 2 runs (2 to 8 atoms): 25 to 39 s each on 8 vCPUs (AMD EPYC).", "r²SCAN+rVV10 search for saddles and their ends in our DFT code, with the learned potential PET-MAD choosing the steps (168 atoms): 2,001 s on 16 vCPUs (AMD EPYC).", "rev-vdW-DF2 single point of a molecule in our DFT code, with a search for lower electronic states, 2 runs (2 to 8 atoms): 11 to 14 s each on 8 vCPUs (AMD EPYC).", "RPBE single point of a molecule in our DFT code, with a search for lower electronic states, 2 runs (2 to 8 atoms): 6 to 8 s each on 8 vCPUs (AMD EPYC).", "HSE06-D3(BJ) single point of a molecule in our DFT code, with a search for lower electronic states, 2 runs (2 to 8 atoms): 13 to 14 s each on 8 vCPUs (AMD EPYC).", "ωB97M-V single point of a molecule in our DFT code, with a search for lower electronic states, 2 runs (2 to 8 atoms): 36 to 54 s each on 8 vCPUs (AMD EPYC).", "rev-vdW-DF2 single point in our DFT code, with a search for lower electronic states (160 atoms): 105 s on 16 vCPUs (AMD EPYC).", "RPBE single point in our DFT code, with a search for lower electronic states (160 atoms): 85 s on 16 vCPUs (AMD EPYC).", "HSE06-D3(BJ) single point in our DFT code, with a search for lower electronic states (160 atoms): 27 s on one H200.", "ωB97M-V single point in our DFT code, with a search for lower electronic states (160 atoms): 88 s on one H200.", "rev-vdW-DF2 single points on 4 structures in our DFT code, with a search for lower electronic states (168 atoms): 475 s on 16 vCPUs (AMD EPYC).", "RPBE single points on 4 structures in our DFT code, with a search for lower electronic states (168 atoms): 459 s on 16 vCPUs (AMD EPYC).", "HSE06-D3(BJ) single points on 4 structures in our DFT code, with a search for lower electronic states (168 atoms): 105 s on one H200.", "ωB97M-V single points on 4 structures in our DFT code, with a search for lower electronic states (168 atoms): 379 s on one H200.", "r²SCAN+rVV10 force constants by finite differences in our DFT code, 5 runs (160 to 168 atoms): 761 to 2,441 s each on 16 vCPUs (AMD EPYC).", "r²SCAN+rVV10 force constants by finite differences in our DFT code, 2 runs (2 to 8 atoms): 30 to 80 s each on 8 vCPUs (AMD EPYC).", "single points of a molecule or a capped cluster in HSE06-D3(BJ), ωB97M-V, r²SCAN+rVV10, in a triple-zeta basis, in our DFT code, 7 runs (2 to 22 atoms): 5 to 26 s each on 8 vCPUs (AMD EPYC).", "CCSD(T) of a molecule or a capped cluster in a triple-zeta basis, with MP2 in a quadruple-zeta one, in our DFT code, 3 runs (2 to 14 atoms): 6 to 55 s each on 8 vCPUs (AMD EPYC).", "CCSD(T) of a molecule or a capped cluster in a triple-zeta basis, with MP2 in a quadruple-zeta one, in our DFT code, 4 runs (20 to 22 atoms): 99 to 147 s each on 16 vCPUs (AMD EPYC, Intel Xeon)."]}